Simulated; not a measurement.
{"formula": "TiPd6Sn", "space_group": "P4/mmm", "property": "Mössbauer parameters", "of": {"nucleus": "119Sn"}, "method": {"name": "r²SCAN", "program": "dft", "known_error": "In our tests its isomer shifts missed 27 measured ones by 0.12 mm/s on average, and its splittings were typically a quarter off, and too large for tin(II)."}, "notes": ["The parameters are for atoms at rest. Velocities are for the γ ray of 23.87 keV. The splitting has the sign of eQVzz, for the excited level's tabulated quadrupole moment Q of −132 mb (Stone, IAEA, INDC(NDS)-0833, 2021).", "The isomer shift is against CaSnO₃ or SnO₂, from the density at the nucleus by a straight line that is fitted to the measured shifts of 27 sites. How well it ranks similar crystals hasn't been tested.", "Spin–orbit coupling is left out, which can move the gradients at and beside Sn. In our tests it moved some heavy elements' by next to nothing, and Bi's in Bi₂Se₃ by over half."], "structure": {"cell": {"a": 3.952, "c": 7.877}, "sites": [["Ti", "1a", 0, 0, 0], ["Pd", "1c", 0.5, 0.5, 0], ["Pd", "1d", 0.5, 0.5, 0.5], ["Pd", "4i", 0, 0.5, 0.2394], ["Sn", "1b", 0, 0, 0.5]], "relaxed_in": "r²SCAN", "starting_structure": "a calculated one from the Alexandria database"}, "values": {"sites": {"Sn": {"isomer_shift_mm_per_s": 1.7, "quadrupole_splitting_mm_per_s": -0.1, "Vzz_1e21_V_per_m2": 1.26, "asymmetry": 0, "Vzz_axis": "along c"}}}, "ground_state": {"method": "r²SCAN", "program": "dft", "energy_above_hull_meV_per_atom": 0, "magnetic_order": "none"}, "notes_on_the_results": {"notes": ["By Löwdin's projections, Sn's valence shell holds 1.43 s and 2.57 p electrons, of which the p orbital along the axis of Vzz holds 0.87 electrons, and the two across it 0.85 each on average. These counts move charge from anions to cations, so they compare only between sites with like neighbours, and to about 0.03 electron. In our tests an imbalance of under 0.2 electron followed the gradient poorly. In a few test crystals an s electron was worth about +3.6 mm/s of shift, and a p electron −0.4."]}, "run_times": {"this_property": ["r²SCAN single point with electric field gradients (8 atoms, 3,150 k-points): 15 s on 16 vCPUs (AMD EPYC).", "r²SCAN single point with electric field gradients (8 atoms, 1,536 k-points): 31 s on 4 vCPUs (AMD EPYC).", "r²SCAN single point (8 atoms, 810 k-points): 29 s on 4 vCPUs (AMD EPYC).", "Together these used 8.0 vCPU-minutes."]}}